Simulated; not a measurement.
{"formula": "CuN3", "space_group": "I4_1/amd", "property": "infrared spectrum", "method": {"name": "r²SCAN+rVV10, from the harmonic vibrations at Γ and the Born charges, with the response to a field in r²SCAN", "program": "dft", "known_error": "In our tests of r²SCAN on 200 measured infrared and Raman lines of 41 crystals, half of the frequencies were within 1.6% and nine in ten within 7%, soft ones worst, but no intensity was compared with a measurement."}, "notes": ["By symmetry, the optical modes are 2A1g + 2B1g + B2g + 3Eg, seen in Raman spectra alone; 5A2u + 8Eu, seen in infrared spectra alone; and 3A1u + A2g + 3B1u + 6B2u, seen in neither.", "The remaining notes are on the crystal's structure and ground state.", "r²SCAN makes azides too stable beside N₂. So an azide can seem stable though the real one would release energy by giving off N₂."], "caution": "The crystal's structure or ground state is in some doubt; see the notes after the results.", "structure": {"origin_choice": 2, "cell": {"a": 7.916, "c": 5.81}, "sites": [["Cu", "8c", 0, 0, 0], ["N", "8d", 0, 0, 0.5], ["N", "16h", 0, 0.0653, 0.6824]], "relaxed_in": "r²SCAN+rVV10", "starting_structure": "a calculated one from the Materials Project"}, "values": {"infrared_active_lines": 13, "strongest_line_cm-1": null, "as_calculated_for_the_unstable_structure": {"strongest_line_cm-1": 2138, "its_intensity_km_per_mol": 2586, "total_intensity_km_per_mol": 3909, "highest_polar_longitudinal_frequency_cm-1": 2202, "lines": [{"frequency_cm-1": -138, "symmetry": "B1u", "relative_intensity": null, "raman_active": false, "kinetic_energy": "N 78%, Cu 22%", "motion": "shifts N₃ groups"}, {"frequency_cm-1": -95, "symmetry": "Eu (⊥ c)", "relative_intensity": 6, "raman_active": false, "kinetic_energy": "N 58%, Cu 42%", "motion": "shifts N₃ groups"}, {"frequency_cm-1": 2079, "symmetry": "Eu (⊥ c)", "relative_intensity": 42, "raman_active": false, "kinetic_energy": "N 100%", "motion": "stretches N–N antisymmetrically"}, {"frequency_cm-1": 2138, "symmetry": "A2u (∥ c)", "relative_intensity": 100, "raman_active": false, "kinetic_energy": "N 100%", "motion": "stretches N–N antisymmetrically"}], "all_absorbing_lines_cm-1": [-95, -64, 41, 77, 152, 176, 368, 389, 497, 570, 570, 2079, 2138], "their_relative_intensities": [6, 1, 0, 0, 0, 0, 0, 0, 0, 1, 0, 42, 100]}}, "ground_state": {"method": "r²SCAN+rVV10", "program": "dft", "energy_above_hull_meV_per_atom": 598, "magnetic_order": "none"}, "notes_on_the_results": {"notes": ["No line or strength counts as a value, since the structure is unstable.", "The Born charges, as means over directions and each element's atoms, are 1.01 for Cu and −0.34 for N.", "An imaginary frequency means that in r²SCAN+rVV10 the crystal would distort along that vibration. Moving the atoms along the vibration at 138i cm⁻¹ would lower the space group to I-42d.", "The lines are at their harmonic, transverse frequencies, and a negative one is imaginary. Stability away from Γ wasn't calculated. Only some are described one by one, mostly the strongest. Intensities are areas, averaged over directions and for a mole of the formula as it's written. A relative one has the largest as 100, and is null where symmetry forbids the line. Brackets give the direction of the field that is absorbed. Only the main shares of the kinetic energy are given.", "The remaining notes are on the crystal's structure and ground state.", "The crystal's relaxation began in space group I4_1/a with 16 atoms in the primitive cell, and ended within 0.03 Å of the higher symmetry of space group I4_1/amd.", "The crystal's strongest bonds, judged by their lengths, formed chains before its relaxation, and now form a three-dimensional network.", "At its size, the gap in r²SCAN+rVV10 is typically 20 to 40% too narrow, by our tests, and can be under half the real one."]}, "run_times": {"this_property": ["r²SCAN+rVV10 finite-difference Γ-point phonons with their ground state (16 atoms, 160 k-points): 6.0 min on 16 vCPUs (AMD EPYC).", "r²SCAN DFPT permittivity and Born charges with their ground state (16 atoms, 160 k-points, 896-point k-mesh for the field's response in a reduced basis): 6.6 min on 16 vCPUs (Intel Xeon).", "Together these used 3.4 vCPU-hours."]}}